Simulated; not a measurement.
{"formula": "AlV4S8", "space_group": "F-43m", "property": "phonon-limited electrical resistivity", "method": {"name": "An attempt at harmonic phonons and their coupling to the electrons by linear response in r²SCAN, without spin–orbit coupling, and then at the Boltzmann equation, whose result our own script scales to the converged plasma energy", "program": "dft", "known_error": "In our tests it gave 0.35 to 1.6 times the measured resistivities of 37 compounds, and typically 0.85 times."}, "notes": ["The remaining notes are on the crystal's structure and ground state.", "Without a U, r²SCAN can turn an insulating sulfide or selenide with moments into a metal, as r²SCAN did GaV₄S₈ in our tests, though most such metals had no gap in HSE06 either.", "r²SCAN can give a metal moments that are too large, or that the real one lacks, and can choose the wrong order."], "caution": "Some of these results are doubtful; see the notes after them.", "values": {"resistivity_300K_microohm_cm": null}, "structure": {"cell": {"a": 9.701}, "sites": [["Al", "4a", 0, 0, 0], ["V", "16e", 0.3939, 0.3939, 0.3939], ["S", "16e", 0.1346, 0.1346, 0.1346], ["S", "16e", 0.6284, 0.6284, 0.6284]], "relaxed_in": "r²SCAN", "starting_structure": "a calculated one from the Materials Project"}, "ground_state": {"method": "r²SCAN", "program": "dft", "energy_above_hull_meV_per_atom": 0, "magnetic_order": "ferromagnetic"}, "notes_on_the_results": {"notes": ["No value is given. The ground state has moments, which a run in PBEsol didn't keep, and this calculation is of the crystal without them.", "It is a semimetal or a poor metal, with a plasma energy of 1.0 eV in r²SCAN, whose few carriers depend too much on the functional and the mesh. The run for the linear response has 3.5 times as many states at the Fermi level as the ground state's, so its coupling could be that of another state. Relaxed again, its volume is 2.1% smaller. Its electrons' mean free path would be only a few atomic spacings, where the Boltzmann equation fails. The run's numbers follow all the same. They may be far off.", "The DFT code relaxed the crystal again in r²SCAN, where its volume is 2.1% smaller. Linear response gave its harmonic phonons and their coupling to the electrons, on a mesh that stands for a supercell 14 Å wide. The electrons' smearing of 0.4 eV, with which the phonons were calculated, can hide a weak charge-density wave. For the sums over the Fermi surface, the phonons and their coupling were interpolated onto a much denser mesh.", "By the Boltzmann equation, phonons give a perfect crystal 2231 μΩ cm at 300 K.", "Carriers, in r²SCAN: a plasma energy of 1.02 eV, 0.78 states per eV per atom at the Fermi level, and a root mean square speed of 0.09 × 10⁶ m/s. The density of states is averaged over much less than 0.1 eV, and a mean over that range differs from it.", "Scattering: λ = 1.85, and λ_tr = 1.89 with each collision counted by how much it turns the current. Half of λ_tr comes from phonons under 13.3 meV. The lifetime, by Drude's formula, is 2.09 fs.", "In μΩ cm, the resistivity is 1207 λ_tr over the square of the plasma energy in eV, times 0.97 for how fully 300 K excites the phonons, and times 1.06 for the rest: the current favours the states that scatter least, and the bands change within kT of the Fermi level. With only the temperature and the phonons' excitation changed, as in Ziman's formula, it rises by 0.356% per K at 300 K, and falls to 392 μΩ cm at 77 K, where that formula errs high. Half of the resistivity at 77 K comes from phonons under 13.0 meV.", "The mean free path, weighted by the current, is 0.235 nm. That is so short that a real crystal's resistivity would begin to saturate, below this value. A square wire 8 nm wide along an edge of the cubic cell would have 2290 μΩ cm, if its walls scatter every electron diffusely. Wires in other directions may differ: in our two tests on cubic metals, they gave up to 7% more in NiAl, and about twice as much in ReO₃.", "By Drude's formula, the resistivity is scaled from the plasma energy on the Fermi surface's mesh to the converged one. The mean free path isn't scaled, and its change with the mesh isn't given. With an eighth of the points on the mesh for the Fermi surface, the resistivity comes out within 1%, and the wire's differs by under 1%. The full mesh's density of states is within 3% of the converged one. The phonons' own mesh wasn't refined.", "Its λ is over 1.3, and one so large is often overstated. In our test, three compounds with one got about two to four times the λ that measurements give. The resistivity rises with λ. Spin fluctuations are left out, and if they are strong here they would add to the resistivity.", "The remaining notes are on the crystal's structure and ground state.", "The V ions lie on a symmetry axis and, by a rough count from the net moment, may have their d level partly filled, and no run started from a Jahn–Teller distortion that alternates from ion to ion. So r²SCAN could have missed a gap that needs such a distortion, or an order of the orbitals or charges."]}, "run_times": {"this_property": ["r²SCAN single point, 2 runs (13 atoms): 6 s (4×4×4 k-mesh) and 12 s (432 k-points) on 4 vCPUs (AMD EPYC).", "r²SCAN relaxation (13 atoms, 6×6×6 k-mesh, 5 steps): 8 s on 16 vCPUs (Intel Xeon).", "r²SCAN DFPT electron–phonon coupling with its ground state, Boltzmann resistivity and Eliashberg equations (13 atoms, 4×4×4 k-mesh, 2×2×2 q-mesh, 12×12×12 fine k- and q-mesh): 16 min on 16 vCPUs (AMD EPYC).", "Together these used 4.3 vCPU-hours."]}}